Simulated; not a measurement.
{"formula": "BiScUO6", "space_group": "P-31c", "property": "core-level binding energy in X-ray photoemission", "of": {"line": "Sc 2p3/2"}, "method": {"name": "HSE06 without the valence electrons' spin–orbit coupling, with a core electron taken out of one atom in a supercell of 54 atoms, and the valence electrons relaxed (ΔSCF)", "program": "dft", "known_error": "In our tests without moments, this calculation in HSE06 missed 25 measured lines of B to Ti by 0.45 eV on average, mostly on the low side."}, "notes": ["The hole leaves the supercell charged. The DFT code adds 0.40 eV for its periodic images, with the electrons' permittivity of 5.1 to 5.7 that it gives in r²SCAN.", "Counted from the valence band's top, an energy tells as much of that top as of the atom's charge, and a spectrum that is counted from the Fermi level would lie higher.", "The energies are the calculation's own, with no measured line to set their scale. In the supercell, the DFT code's search for a lower state of the electrons was off. Satellites, vibrations and surfaces are left out.", "The remaining notes are on the crystal's structure and ground state.", "Where empty 5f levels set the gap, that in r²SCAN can be far narrower than a hybrid functional's, and we haven't tested it against measurement.", "With spin–orbit coupling a gap in r²SCAN is usually too narrow, so it needn't be nearer the real one than the gap without."], "values": {"binding_energy_from_the_valence_band_top_eV": 398.47, "counted_from": "the valence band's top"}, "structure": {"cell": {"a": 5.587, "c": 9.634}, "sites": [["Bi", "2b", 0, 0, 0], ["Sc", "2c", "1/3", "2/3", 0.25], ["U", "2d", "2/3", "1/3", 0.25], ["O", "12i", 0.0039, 0.3583, 0.6384]], "relaxed_in": "r²SCAN", "starting_structure": "a calculated one from the Alexandria database"}, "ground_state": {"method": "r²SCAN", "program": "dft", "energy_above_hull_meV_per_atom": 57, "magnetic_order": "none"}, "notes_on_the_results": {"notes": ["The same calculation in plain r²SCAN gives 401.18 eV. Part of that difference is the core's own, and alike in all of the element's crystals."]}, "run_times": {"this_property": ["HSE06 single point (18 atoms, 48 k-points): 65 s on 16 vCPUs (Intel Xeon).", "r²SCAN DFPT permittivity and Born charges with their ground state (18 atoms, 75 k-points, 144-point k-mesh for the field's response in a reduced basis): 3.8 min on 16 vCPUs (Intel Xeon).", "pydefect, image-charge correction: 1 s on 4 vCPUs (AMD EPYC).", "HSE06 ΔSCF core-level binding energy from a ground state and a spin-polarised core-hole run (54 atoms, 16 k-points): 37 min on 16 vCPUs (Intel Xeon).", "r²SCAN single point (18 atoms, 48 k-points): 12 s on 4 vCPUs (Intel Xeon).", "r²SCAN ΔSCF core-level binding energy from a ground state and a spin-polarised core-hole run (54 atoms, 16 k-points): 82 s on 16 vCPUs (Intel Xeon).", "Together these used 12 vCPU-hours."]}}